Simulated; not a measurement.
{"formula": "FeAl6Ge2", "space_group": "P-62m", "property": "relaxed structure and formation energy", "method": {"name": "r²SCAN", "program": "dft", "known_error": "On magnetic metals in our tests, it missed measured formation enthalpies by 0.08 eV per atom and volumes by 2% on average. Its competing phases and elements may have used one too. Put on one zero, their energies agreed within 0.13 meV per atom in nine of ten, but about one magnetic run in fifty ended in another state."}, "notes": ["A learned potential took the relaxation's first steps, and DFT finished it. No distortion of lower symmetry was looked for, except any that an order of spins or orbitals brings, so the crystal may be unstable against one.", "The hull is built from a list of measured and predicted phases of these elements, in the same method. Most of those were relaxed by a learned potential and then loosely by DFT, which in a few left the potential's cell as it was.", "In our tests the cohesive energies of 22 transition metals missed by 0.4 eV per atom on average, and a compound carries its elements' errors in proportion.", "The states at the Fermi level are averaged over about 0.1 eV.", "A label such as Al1 counts that element's sites, in the structure's order.", "The formation energy is relative to ferromagnetic bcc Fe, fcc Al and diamond Ge.", "Our list of phases has no other structure of this formula, so none was compared.", "r²SCAN puts the magnetic metals Cr, Fe and Co too low in energy beside many of their compounds, so one that has been made can seem unstable, most of all where that element is among its competing phases. In our tests, the formation energies of CoSb, Co₂P, Zr₂Co, HfCo₂, FeGe, FeSi and Cr₃Si lay about 0.1 to 0.2 eV per atom above measured ones, but those of Pt's alloys with Cr or Fe (CrPt₃, FePt, FePt₃ and Fe₃Pt) lay about as far below.", "r²SCAN can give a metal moments that are too large, or that the real one lacks, and can choose the wrong order."], "caution": "Some of these results are doubtful; see the notes after them.", "values": {"formation_energy_eV_per_atom": -0.023, "energy_above_hull_meV_per_atom": 81, "cohesive_energy_eV_per_atom": 3.8, "band_gap_eV": 0.0, "states_at_fermi_level_per_eV_per_atom": 0.18, "unenhanced_sommerfeld_coefficient_mJ_per_K2_per_mol_of_atoms": 0.42, "density_g_per_cm3": 4.24, "volume_Å3_per_atom": 15.79, "magnetic_order": "antiferromagnetic", "kind_of_order_is_decided_in_this_method": false, "net_moment_μB_per_formula_unit": 0.0, "dimensions_of_bonding": 3, "is_polar": false, "nearest_neighbours_Å": {"Fe–Al": 2.46, "Al–Ge": 2.58}, "neighbours": {"Fe": "9 Al (6 at 2.46 and 3 at 2.47 Å) [tricapped trigonal prism]", "Al1": "1 Fe at 2.47 Å, 4 Ge at 2.80 Å and 6 Al (4 at 2.84 and 2 at 3.17 Å)", "Al2": "2 Fe at 2.46 Å, 2 Ge at 2.58 Å and 8 Al (4 at 2.84, 2 at 2.88 and 2 at 3.17 Å)", "Ge": "9 Al (3 at 2.58 and 6 at 2.80 Å)"}, "shortest_distances_of_other_pairs_Å": {"Fe–Fe": 3.63, "Ge–Ge": 3.63}, "lowest_mixture_of_other_formulas": [{"formula": "Fe4Al13", "space_group": "C2/m", "share_of_atoms": 0.472, "formation_energy_eV_per_atom": -0.221, "structure_is_from": "the Materials Project"}, {"formula": "Al", "share_of_atoms": 0.306}, {"formula": "Ge", "share_of_atoms": 0.222}], "energy_above_that_mixture_meV_per_atom": 81}, "structure": {"cell": {"a": 6.725, "c": 3.629}, "sites": [["Fe", "1a", 0, 0, 0], ["Al", "3f", 0.3671, 0, 0], ["Al", "3g", 0.7527, 0, 0.5], ["Ge", "2d", "1/3", "2/3", 0.5]], "relaxed_in": "r²SCAN", "before_relaxation": {"source": "a calculated one from the Alexandria database", "space_group": "P-62m", "cell": {"a": 6.778, "c": 3.659}, "sites": [["Fe", "1a", 0, 0, 0], ["Al", "3f", 0.3648, 0, 0], ["Al", "3g", 0.7581, 0, 0.5], ["Ge", "2d", "1/3", "2/3", 0.5]]}}, "notes_on_the_results": {"notes": ["The magnetic order is undecided, since the lowest states are too close to rank with confidence."]}, "run_times": {"relaxation_and_ground_state": ["The learned potential PET-OMat, first guess at the structure, which DFT may not use (9 atoms): 7 s on 4 vCPUs (AMD EPYC).", "r²SCAN single point, 7 runs (9 atoms): from 6 s (396 k-points, light settings) to 16 s (360 k-points, spin-polarised, light settings) on 4 vCPUs (AMD EPYC), summing to 77 s.", "r²SCAN single point, 11 runs: from 8 s (18 atoms, 180 k-points, spin-polarised, light settings) to 72 s (36 atoms, 144 k-points, spin-polarised, light settings) on 16 vCPUs, summing to 4.0 min.", "r²SCAN relaxation (9 atoms, 360 k-points, 6 steps): 16 s on 4 vCPUs (AMD EPYC).", "r²SCAN relaxation, 11 runs: from 8 s (9 atoms, 360 k-points, spin-polarised, 6 steps) to 38 s (18 atoms, 300 k-points, spin-polarised, 5 steps) on 16 vCPUs, summing to 3.6 min.", "r²SCAN single point with band energies, 2 runs (18 atoms, 300 k-points, bands at 167 k-points, spin-polarised): 46 to 49 s each on 16 vCPUs (AMD EPYC).", "Together these used 2.6 vCPU-hours."]}}